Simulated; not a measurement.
{"formula": "Fe2TiCl8", "space_group": "C2/m", "property": "band gap", "method": {"name": "HSE06, without phonons or spin–orbit coupling", "program": "dft", "known_error": "In our tests on 44 magnetic insulators of 3d metals, HSE06 missed the measured gap, mostly an edge of absorption, by 0.7 eV on average, and was usually too wide."}, "notes": ["Whether the gap is direct is judged in the zone of the magnetic cell, which is twice as large as the crystal's primitive cell and folds its bands.", "The remaining notes are on the crystal's structure and ground state.", "r²SCAN+U+rVV10 can choose the wrong magnetic order, or give one to a crystal that really has none."], "caution": "The crystal's structure or ground state is in some doubt; see the notes after the results.", "values": {"band_gap_eV": 1.74, "gap_type": "indirect", "least_direct_gap_eV": 1.79, "sizes_of_the_largest_moments_within_atomic_spheres_μB": {"Fe": 3.45}}, "structure": {"cell": {"a": 13.237, "b": 6.988, "c": 5.959, "beta": 89.22}, "sites": [["Fe", "4i", 0.1682, 0, 0.5864], ["Ti", "2a", 0, 0, 0], ["Cl", "4i", 0.156, 0, 0.1948], ["Cl", "4i", 0.3258, 0, 0.689], ["Cl", "8j", 0.0653, 0.2393, 0.7612]], "relaxed_in": "r²SCAN+U+rVV10 (U = 2.5 eV on Fe and 1.4 eV on Ti)", "starting_structure": "a calculated one from the Alexandria database"}, "ground_state": {"method": "r²SCAN+U+rVV10", "program": "dft", "energy_above_hull_meV_per_atom": 131, "band_gap_eV": 1.24, "magnetic_order": "antiferromagnetic"}, "notes_on_the_results": {"notes": ["The remaining notes are on the crystal's structure and ground state.", "The crystal's relaxation moved far from the starting structure."]}, "run_times": {"this_property": ["HSE06 single point with band energies (22 atoms, 18 k-points, bands at 9 k-points, spin-polarised): 1.9 min on 16 vCPUs (Intel Xeon).", "HSE06 single point with band energies (22 atoms, 18 k-points, bands at 9 k-points, spin-polarised): 64 s on 32 vCPUs (Intel Xeon).", "PBEsol+U single point, 2 runs (22 atoms, 9 k-points, spin-polarised): 16 to 17 s each on 4 vCPUs (Intel Xeon).", "PBEsol+U search for the lowest filling of the orbitals (22 atoms, 9 k-points, spin-polarised, light settings): 1.7 min on 4 vCPUs (Intel Xeon).", "Together these used 73 vCPU-minutes."]}}